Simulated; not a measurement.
{"formula": "AsTeCl", "space_group": "P3m1", "property": "band gap", "method": {"name": "HSE06, without phonons or spin–orbit coupling, but for the values that name the coupling", "program": "dft", "known_error": "In our tests on 150 semiconductors to which it gave 1 to 4 eV, HSE06 missed the measured gap by 0.3 eV on average, and was up to about 1 eV too narrow in ionic ones."}, "notes": ["HSE06's band edges were sought on its k-mesh, at points where the ground state's bands lie at or near their edges, and where its own levels pointed to a narrower gap. So a place that symmetry doesn't fix is usually taken from those bands, and is only rough.", "The change that spin–orbit coupling makes to the gap is from HSE06 made self-consistent with it.", "In our tests on 16 gaps under 4 eV, HSE06 with the coupling was 0.2 eV narrower than measured on average, and it can be 1 eV narrower in an ionic crystal.", "Coordinates of k are in the reciprocal axes of the conventional cell."], "structure": {"cell": {"a": 3.892, "c": 6.114}, "sites": [["As", "1a", 0, 0, 0], ["Te", "1b", "1/3", "2/3", 0.2601], ["Cl", "1c", "2/3", "1/3", 0.7294]], "relaxed_in": "r²SCAN+rVV10", "starting_structure": "a calculated one from the Alexandria database"}, "values": {"band_gap_eV": 1.66, "gap_type": "indirect, but nearly direct", "valence_top_at": "near k = (0.03, 0.02, 0.5)", "conduction_bottom_at": "A", "least_direct_gap_eV": 1.68, "least_direct_gap_at": "A", "band_gap_with_spin_orbit_eV": 1.44, "gap_type_with_spin_orbit": "indirect", "least_direct_gap_with_spin_orbit_eV": 1.55}, "ground_state": {"method": "r²SCAN+rVV10", "program": "dft", "energy_above_hull_meV_per_atom": 0, "band_gap_eV": 1.29, "band_gap_with_spin_orbit_eV": 1.11, "magnetic_order": "none"}, "notes_on_the_results": {"notes": ["At their nearest, the two edges' k-points lie 0.08 Å⁻¹ apart."]}, "run_times": {"this_property": ["HSE06 single point with band energies, 2 runs (3 atoms): 9 s (75 k-points, bands at 2 k-points) and 26 s (240 k-points, bands at 4 k-points) on 16 vCPUs (AMD EPYC).", "HSE06+SOC single point with band energies (3 atoms, 75 k-points, bands at 2 k-points): 49 s on 16 vCPUs (AMD EPYC).", "Together these used 22 vCPU-minutes."]}}